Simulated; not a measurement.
{"formula": "CuAlSe2", "space_group": "I-42d", "property": "relaxed structure and ground state", "method": {"name": "optB88-vdW", "program": "VASP 6.6.1", "in_general": "The crystal is relaxed with density functional theory in VASP, a plane-wave PAW code, using optB88-vdW, a nonlocal van der Waals functional, with spin. DFT starts from a learned potential's guess (PET-MAD or PET-OMat) where that lies near the starting structure, and from the starting structure too where the guess goes far. A few collinear magnetic orders are tried wherever a moment survives, and the relaxation keeps the starting symmetry unless such an order lowers it. All this is at 0 K, for perfectly ordered crystals, without zero-point energy, spin–orbit coupling or a Hubbard U. VASP gives the energies, forces and stresses, and our own optimiser moves the atoms and the cell, with the stress corrected for the finite cutoff."}, "values": {"volume_Å3_per_atom": 22.21, "density_g_per_cm3": 4.64, "formation_energy_eV_per_atom": -0.684, "band_gap_eV": 0.87, "least_direct_gap_eV": 0.87, "magnetic_order": "none"}, "structure": {"cell": {"a": 5.649, "c": 11.135}, "sites": [["Cu", "4a", 0, 0, 0], ["Al", "4b", 0, 0, 0.5], ["Se", "8d", 0.2528, 0.25, 0.125]], "relaxed_in": "optB88-vdW", "starting_structure": "a measured one from the Crystallography Open Database", "before_relaxation": {"space_group": "I-42d", "cell": {"a": 5.617, "c": 10.922}, "sites": [["Cu", "4a", 0, 0, 0], ["Al", "4b", 0, 0, 0.5], ["Se", "8d", 0.26, 0.25, 0.125]]}}, "measured": ["Measured at an unlisted temperature: a = 5.617 Å and c = 10.922 Å (Hahn et al., Zeitschrift für anorganische und allgemeine Chemie 271, 153, 1953; COD 1542202). The relaxed volume is 3.1% larger. In the measured cell, the relaxed fractional coordinates put every atom within 0.04 Å of its measured place."], "notes_on_the_results": {"notes": ["Relaxed CuAlSe₂: space group I-42d, 8 atoms in the primitive cell, 22.21 Å³ per atom, 4.64 g/cm³", "Neighbours: Cu has 4 Se at 2.44 Å [CuSe₄ tetrahedron]. Al has 4 Se at 2.43 Å [AlSe₄ tetrahedron]. Se has 2 Al at 2.43 Å and 2 Cu at 2.44 Å. The shortest Cu–Cu distance is 3.97 Å, Cu–Al 3.97 Å and Al–Al 3.97 Å.", "Formation energy: −0.684 eV per atom, from fcc Cu (space group Fm-3m), fcc Al (space group Fm-3m) and trigonal Se (space group P3_121).", "Magnetism: no moments survive from a start with parallel spins.", "Band gap (optB88-vdW): 0.87 eV, direct, at Γ."]}, "run_times": {"this_calculation": ["VASP, optB88-vdW single point, 3 runs (8 atoms): from 27 s (32 k-points, spin-polarised, light settings) to 31 s (128 k-points) on 16 vCPUs, summing to 88 s.", "The learned potential PET-OMat, finite-difference Hessian to precondition DFT's relaxation (8 atoms): 8 s on 4 vCPUs (AMD EPYC).", "VASP, optB88-vdW relaxation (8 atoms, 75 k-points, 3 steps): 60 s on 16 vCPUs (Intel Xeon).", "VASP, optB88-vdW single point with band energies (8 atoms, 147 k-points, bands at 73 k-points): 55 s on 16 vCPUs (AMD EPYC).", "Together these used 55 vCPU-minutes."]}}